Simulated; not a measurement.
{"formula": "C13H11ClN2O2", "space_group": "P2_1", "property": "electric field gradients and quadrupole couplings", "method": {"name": "r²SCAN+rVV10", "program": "dft", "known_error": "In our tests on 74 crystals, 83 quadrupole couplings of various elements lay typically 10% from the measured ones, and within 25% four times in five, though small ones can be far off."}, "notes": ["The gradients are for atoms at rest. Vzz is the tensor's principal value of largest size. A coupling is the size of eQVzz/h, for the isotope's tabulated quadrupole moment Q (Stone, IAEA, INDC(NDS)-0833, 2021). A site's number counts its element's sites in the structure's order.", "Our tests had no ²H, and no ¹⁴N in a molecule. Where water or a CH₃, NH₃ or NH₄ group turns, a measured coupling is an average, and can be far smaller.", "The remaining notes are on the crystal's structure and ground state.", "In a crystal of molecules, the gap in r²SCAN+rVV10 was typically 35 to 45% narrower than by G₀W₀ in our tests."], "caution": "Some of these results are doubtful; see the notes after them.", "structure": {"cell": {"a": 8.626, "b": 6.559, "c": 10.96, "beta": 112.16}, "sites": [["C", "2a", 0.0088, 0, 0.1142], ["C", "2a", 0.0381, 0.9951, 0.8991], ["C", "2a", 0.0643, 0.4984, 0.0247], ["C", "2a", 0.0778, 0.7841, 0.4592], ["C", "2a", 0.1795, 0.9921, 0.179], ["C", "2a", 0.19, 0.4908, 0.2955], ["C", "2a", 0.2037, 0.6189, 0.5157], ["C", "2a", 0.2135, 0.9855, 0.9712], ["C", "2a", 0.2389, 0.4971, 0.0942], ["C", "2a", 0.2542, 0.495, 0.4405], ["C", "2a", 0.275, 0.6096, 0.6627], ["C", "2a", 0.2827, 0.9795, 0.1063], ["C", "2a", 0.3022, 0.4917, 0.2289], ["H", "2a", 0.0316, 0.2575, 0.5152], ["H", "2a", 0.0349, 0.7971, 0.3529], ["H", "2a", 0.0735, 0.5053, 0.8315], ["H", "2a", 0.1322, 0.9285, 0.5065], ["H", "2a", 0.1897, 0.6845, 0.7011], ["H", "2a", 0.2364, 0.9932, 0.2857], ["H", "2a", 0.2985, 0.4535, 0.6996], ["H", "2a", 0.3216, 0.5001, 0.0405], ["H", "2a", 0.3935, 0.6933, 0.7023], ["H", "2a", 0.4171, 0.9663, 0.1554], ["H", "2a", 0.4362, 0.4927, 0.284], ["O", "2a", 0.3127, 0.0922, 0.8131], ["O", "2a", 0.4364, 0.8388, 0.9399], ["N", "2a", 0.0251, 0.4892, 0.2337], ["N", "2a", 0.3282, 0.9725, 0.9022], ["Cl", "2a", 0.4157, 0.3185, 0.5145]], "relaxed_in": "r²SCAN+rVV10", "starting_structure": "a measured one from the Crystallography Open Database"}, "values": {"sites": {"C1": {"Vzz_1e21_V_per_m2": 3.23, "asymmetry": 0.25}, "C2": {"Vzz_1e21_V_per_m2": 2.23, "asymmetry": 0.46}, "C3": {"Vzz_1e21_V_per_m2": 2.7, "asymmetry": 0.19}, "C4": {"Vzz_1e21_V_per_m2": 0.95, "asymmetry": 0.75}, "C5": {"Vzz_1e21_V_per_m2": 2.86, "asymmetry": 0.21}, "C6": {"Vzz_1e21_V_per_m2": 2.76, "asymmetry": 0.37}, "C7": {"Vzz_1e21_V_per_m2": 2.96, "asymmetry": 0.18}, "C8": {"Vzz_1e21_V_per_m2": -2.76, "asymmetry": 0.96}, "C9": {"Vzz_1e21_V_per_m2": 3.86, "asymmetry": 0.19}, "C10": {"Vzz_1e21_V_per_m2": 3.9, "asymmetry": 0.37}, "C11": {"Vzz_1e21_V_per_m2": 0.78, "asymmetry": 0.64}, "C12": {"Vzz_1e21_V_per_m2": 3.36, "asymmetry": 0.16}, "C13": {"Vzz_1e21_V_per_m2": 2.88, "asymmetry": 0.26}, "H1": {"Vzz_1e21_V_per_m2": 2.77, "asymmetry": 0.04, "isotope": "2H", "quadrupole_coupling_size_MHz": 0.192, "highest_NQR_line_MHz": 0.146}, "H2": {"Vzz_1e21_V_per_m2": 2.88, "asymmetry": 0.04, "isotope": "2H", "quadrupole_coupling_size_MHz": 0.199, "highest_NQR_line_MHz": 0.151}, "H3": {"Vzz_1e21_V_per_m2": 2.84, "asymmetry": 0.06, "isotope": "2H", "quadrupole_coupling_size_MHz": 0.196, "highest_NQR_line_MHz": 0.15}, "H4": {"Vzz_1e21_V_per_m2": 2.73, "asymmetry": 0.04, "isotope": "2H", "quadrupole_coupling_size_MHz": 0.189, "highest_NQR_line_MHz": 0.144}, "H5": {"Vzz_1e21_V_per_m2": 2.77, "asymmetry": 0.04, "isotope": "2H", "quadrupole_coupling_size_MHz": 0.191, "highest_NQR_line_MHz": 0.145}, "H6": {"Vzz_1e21_V_per_m2": 2.84, "asymmetry": 0.06, "isotope": "2H", "quadrupole_coupling_size_MHz": 0.196, "highest_NQR_line_MHz": 0.15}, "H7": {"Vzz_1e21_V_per_m2": 2.75, "asymmetry": 0.03, "isotope": "2H", "quadrupole_coupling_size_MHz": 0.19, "highest_NQR_line_MHz": 0.144}, "H8": {"Vzz_1e21_V_per_m2": 2.81, "asymmetry": 0.05, "isotope": "2H", "quadrupole_coupling_size_MHz": 0.194, "highest_NQR_line_MHz": 0.148}, "H9": {"Vzz_1e21_V_per_m2": 2.76, "asymmetry": 0.02, "isotope": "2H", "quadrupole_coupling_size_MHz": 0.191, "highest_NQR_line_MHz": 0.144}, "H10": {"Vzz_1e21_V_per_m2": 2.86, "asymmetry": 0.06, "isotope": "2H", "quadrupole_coupling_size_MHz": 0.197, "highest_NQR_line_MHz": 0.151}, "H11": {"Vzz_1e21_V_per_m2": 2.85, "asymmetry": 0.05, "isotope": "2H", "quadrupole_coupling_size_MHz": 0.197, "highest_NQR_line_MHz": 0.15}, "O1": {"Vzz_1e21_V_per_m2": -22.7, "asymmetry": 0.57, "isotope": "17O", "quadrupole_coupling_size_MHz": 14.1, "highest_NQR_line_MHz": 4.0}, "O2": {"Vzz_1e21_V_per_m2": -22.3, "asymmetry": 0.66, "isotope": "17O", "quadrupole_coupling_size_MHz": 13.8, "highest_NQR_line_MHz": 3.86}, "N1": {"Vzz_1e21_V_per_m2": -9.64, "asymmetry": 0.11, "isotope": "14N", "quadrupole_coupling_size_MHz": 4.76, "highest_NQR_line_MHz": 3.7}, "N2": {"Vzz_1e21_V_per_m2": -2.28, "asymmetry": 0.26, "isotope": "14N", "quadrupole_coupling_size_MHz": 1.13, "highest_NQR_line_MHz": 0.921}, "Cl": {"Vzz_1e21_V_per_m2": 34.1, "asymmetry": 0.13, "Vzz_axis": "towards a neighbouring C", "isotope": "35Cl", "quadrupole_coupling_size_MHz": 67.3, "highest_NQR_line_MHz": 33.7}}}, "ground_state": {"method": "r²SCAN+rVV10", "program": "dft", "energy_above_hull_meV_per_atom": 372, "magnetic_order": "none"}, "notes_on_the_results": {"notes": ["Among the atoms of Cl, Vzz lies along 2 different directions.", "By Löwdin's projections, Cl's p orbital along the axis of Vzz holds 1.29 electrons, and the two across it 1.94 each on average. These counts move charge from anions to cations, so they compare only between sites with like neighbours, and to about 0.03 electron. In our tests such counts followed large changes of a gradient, but not always those of about 10%.", "Where the asymmetry is near 1, Vzz's sign and axis say little."]}, "run_times": {"this_property": ["r²SCAN+rVV10 single point with electric field gradients (58 atoms, 72 k-points): 56 s on 16 vCPUs (Intel Xeon).", "r²SCAN+rVV10 single point (58 atoms, 72 k-points): 44 s on 16 vCPUs (Intel Xeon).", "Together these used 27 vCPU-minutes."]}}